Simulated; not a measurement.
{"formula": "GdAsTe", "space_group": "Pnma", "property": "band gap and magnetic moments under pressure", "method": {"name": "r²SCAN+rVV10, from cells of slightly less and more volume with the shape and atoms relaxed, at 0 K", "program": "dft", "known_error": "In our tests of r²SCAN on nine mostly stiff crystals without moments, the gap's dE/d ln V was on average 1.0 eV from the measured one and its dE/dP 7 meV per GPa, though a soft crystal's error per GPa can be many times that, and those tests say nothing of a magnet's slopes."}, "notes": ["The slopes leave out spin–orbit coupling, which can change them.", "The remaining notes are on the crystal's structure and ground state.", "r²SCAN+rVV10 can choose the wrong magnetic order, or give one to a crystal that really has none."], "caution": "Some of these results are doubtful; see the notes after them.", "values": {"gap_slope_with_pressure_meV_per_GPa": -0.5, "gap_slope_with_log_volume_eV": 0.03, "least_direct_gap_slope_with_log_volume_eV": -0.4, "log_moment_slope_with_log_volume": 0.02, "hydrostatic_bulk_modulus_GPa": 69.7}, "structure": {"cell": {"a": 7.58, "b": 4.061, "c": 9.965}, "sites": [["Gd", "4c", 0.2296, 0.25, 0.1582], ["As", "4c", 0.0948, 0.25, 0.4609], ["Te", "4c", 0.0862, 0.25, 0.8511]], "relaxed_in": "r²SCAN+rVV10", "starting_structure": "a measured one from the Crystallography Open Database"}, "ground_state": {"method": "r²SCAN+rVV10", "program": "dft", "energy_above_hull_meV_per_atom": 0, "band_gap_eV": 0.31, "band_gap_with_spin_orbit_eV": 0.28, "magnetic_order": "antiferromagnetic"}, "notes_on_the_results": {"notes": ["With 1% less and more volume (steps of 0.01 in ln V), and the shape and atoms relaxed, in the same magnetic order, the pressure changes by +0.71 and −0.68 GPa, which is a bulk modulus of 69.7 GPa. Each 1% of volume changes a by 0.31%, b by 0.30% and c by 0.39%.", "The r²SCAN+rVV10 gap changes by 0 meV when squeezed and by 0 meV when stretched, so dE/d ln V is 0.03 eV and dE/dP is −0.5 meV per GPa.", "The least direct gap changes by +4 meV when squeezed and by −4 meV when stretched, so its dE/d ln V is −0.40 eV and its dE/dP is 5.8 meV per GPa.", "The integral of the spin density's size, which is 2.43 μB per atom, changes by −0.02% when squeezed and by +0.02% when stretched, so d ln m/d ln V is 0.02.", "A slope of under 1 eV in the volume is within the method's error, so even its sign is unsure.", "The remaining notes are on the crystal's structure and ground state.", "In r²SCAN+rVV10, a gap as narrow as this crystal's is often half the real one, or less."]}, "run_times": {"this_property": ["r²SCAN+rVV10 relaxation in a fixed cell, 6 runs (12 atoms, 120 k-points, spin-polarised): from 25 s (1 step) to 59 s (4 steps) on 16 vCPUs (AMD EPYC), summing to 4.6 min.", "r²SCAN+rVV10 single point with band energies, 3 runs (12 atoms, 120 k-points, bands at 44 k-points, spin-polarised): 29 to 38 s each on 16 vCPUs (AMD EPYC), summing to 97 s.", "Together these used 99 vCPU-minutes."]}}